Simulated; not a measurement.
{"formula": "Hf3Ti2In4", "space_group": "C2/m", "property": "magnetic moments under pressure", "method": {"name": "r²SCAN, from cells of slightly less and more volume with the shape and atoms relaxed, at 0 K", "program": "dft", "known_error": "In our tests of r²SCAN on three strongly magnetic metals, the net moment's fall with pressure was within 12% of the measured one in two of them, but three times too small in YFe₂, and in 29 crystals whose d ln m/d ln V was 1 or more, another meta-GGA found no magnetic order in half, and typically differed by a factor of two in the rest."}, "notes": ["The values leave out spin–orbit coupling.", "The remaining notes are on the crystal's structure and ground state.", "r²SCAN can give a metal moments that are too large, or that the real one lacks, and can choose the wrong order."], "values": {"log_moment_slope_with_log_volume": 1.66, "hydrostatic_bulk_modulus_GPa": 102}, "structure": {"cell": {"a": 9.846, "b": 4.075, "c": 9.755, "beta": 108.2}, "sites": [["Hf", "2a", 0, 0, 0], ["Hf", "4i", 0.3313, 0, 0.4364], ["Ti", "4i", 0.336, 0, 0.7819], ["In", "4i", 0.0045, 0, 0.3275], ["In", "4i", 0.3328, 0, 0.11]], "relaxed_in": "r²SCAN", "starting_structure": "a calculated one from the Alexandria database"}, "ground_state": {"method": "r²SCAN", "program": "dft", "energy_above_hull_meV_per_atom": 37, "magnetic_order": "antiferromagnetic"}, "notes_on_the_results": {"notes": ["With 2% less and more volume (steps of 0.02 in ln V), and the shape and atoms relaxed, in the same magnetic order, the pressure changes by +2.14 and −1.96 GPa, which is a bulk modulus of 102 GPa. Each 1% of volume changes a by 0.31%, b by 0.33% and c by 0.36%, and the angles too.", "The integral of the spin density's size, which is 0.40 μB per atom, changes by −3.31% when squeezed and by +3.31% when stretched, so d ln m/d ln V is 1.66."]}, "run_times": {"this_property": ["r²SCAN relaxation in a fixed cell, 11 runs (18 atoms, 256 k-points, spin-polarised): from 2.3 min to 14 min (both of those: 3 steps) on 16 vCPUs, summing to 59 min."]}}